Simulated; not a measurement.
{"formula": "CeMgSn", "space_group": "Pnma", "property": "orbital make-up of the electronic states", "method": {"name": "r²SCAN, with Löwdin's projections of the states", "program": "our DFT code", "known_error": "In our tests on 61 crystals, our DFT code and VASP agreed within 0.05 eV on a centre and 1 point on a share nine times in ten, but another choice of orbitals often changes a share by 10 to 60% of itself, and typically moves a centre by 0.1 eV, or by 0.3 for an early metal's d and 0.7 for a metal's p."}, "notes": ["Our DFT code projects the states on free atoms' orbitals, made orthogonal by Löwdin's method, and our own script averages over energy, so counts and shares are approximate.", "A shell's centre is the mean energy of the middle 80% of its filled states, over all its element's atoms, and its marks are the means around their 10% and 90% points. Its count includes its share of the bonds, so a formally empty shell has one too.", "Energies are from the Fermi level, and states are counted down to −12 eV, or −17 for Ce 5d, Sn 5s and Sn 5p. A shell may have gaps between its marks, so its centre is a mean and needn't be a level. Weight in a distant band can pull a mark far out, and the centre too.", "Densities of states are of both spins, and are converged to about 5%, except beside narrow peaks and in dips. Those at the Fermi level are averaged over about 0.1 eV, so beside a steep edge they take in its tail.", "The rest of the states lies in shells that aren't named, such as most elements' outer s, or in no orbital, as between the atoms. Most metals' empty p shells aren't projected on, so their neighbours' counts and shares take in part of that weight.", "The d shell of Ce is wide enough to take in part of the neighbours' states, so its weight in the filled states and at the Fermi level can be too high.", "These states are calculated without spin–orbit coupling, which would split Ce 4f and Sn 5p.", "The remaining notes are on the crystal's structure and ground state.", "r²SCAN leaves the 4f electron of trivalent Ce at the Fermi level, which can make an insulator a metal. A partly filled 4f shell has several states in r²SCAN, and a calculation can end in one that is up to 0.1 eV per atom above the lowest.", "r²SCAN can give a metal moments that are too large, or that the real one lacks, and can choose the wrong order."], "caution": "The crystal's structure or ground state is in some doubt; see the notes after the results.", "structure": {"cell": {"a": 7.879, "b": 4.646, "c": 9.079}, "sites": [["Ce", "4c", 0.0189, 0.25, 0.1769], ["Mg", "4c", 0.1529, 0.25, 0.5647], ["Sn", "4c", 0.2766, 0.25, 0.8812]], "relaxed_in": "r²SCAN", "starting_structure": "a calculated one from the Materials Project"}, "values": {"filled_shells": {"Ce 5d": {"electrons_per_atom": 2.3, "centre_eV": -1.93, "lower_mark_eV": -5.7, "upper_mark_eV": -0.5}, "Ce 4f": {"electrons_per_atom": 1.2, "centre_eV": -0.59, "lower_mark_eV": -1.2, "upper_mark_eV": -0.4}, "Sn 5s": {"electrons_per_atom": 1.5, "centre_eV": -7.73, "lower_mark_eV": -8.3, "upper_mark_eV": -5.7}, "Sn 5p": {"electrons_per_atom": 3.6, "centre_eV": -2.32, "lower_mark_eV": -4.0, "upper_mark_eV": -1.2}}, "states_at_the_fermi_level_per_eV_per_atom": 0.38, "mean_states_per_eV_per_atom_in_ranges_from_the_fermi_level": {"−1.5 to 0 eV": 0.64, "−0.3 to 0 eV": 0.22, "0 to 0.3 eV": 1.09, "0 to 1.5 eV": 2.46}, "shares_at_the_fermi_level_percent": {"Ce 5d": 50, "Ce 4f": 26, "Sn 5p": 8, "Sn 5s": 1, "the rest": 16}, "states_at_the_fermi_level_per_eV_per_atom_of_its_element": {"Ce 5d": 0.56, "Ce 4f": 0.29, "Sn 5s": 0.008, "Sn 5p": 0.093}}, "ground_state": {"method": "r²SCAN", "program": "our DFT code", "energy_above_hull_meV_per_atom": 7, "magnetic_order": "ferromagnetic", "kind_of_order_is_decided_in_this_method": false}, "notes_on_the_results": {"notes": ["Within 1.5 eV of the Fermi level the density of states, per eV and atom and averaged over about 0.1 eV, is highest (5.58) at the upper end of that range. Within 1.5 eV of the Fermi level it is lowest (0.23) at −0.15 eV.", "The remaining notes are on the crystal's structure and ground state.", "The crystal lies 7 meV per atom above another structure of this formula, one from the Materials Project in space group Pnma, which starts out like this one and relaxes to a lower minimum.", "The lower structure of this formula is probably the crystal itself, calculated on other k-points, so the energy above the hull may be only their error."]}, "run_times": {"this_property": ["Our DFT code, r²SCAN single point with density of states (12 atoms, 160 k-points, 1,008-point k-mesh for the density of states, spin-polarised): 5.5 min on 16 vCPUs (AMD EPYC)."]}}